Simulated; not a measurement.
{"formula": "LaZnAl3", "space_group": "I-4m2", "property": "relaxed structure and formation energy", "method": {"name": "r²SCAN", "program": "dft", "known_error": "On alloys and other crystals with few anions or none in our tests, it missed measured formation enthalpies by 0.05 eV per atom and volumes by 1.5% on average. Its competing phases and elements may have used any of our builds. Put on one zero, their energies agreed within 0.13 meV per atom in nine of ten, but about one magnetic run in fifty ended in another state."}, "notes": ["A learned potential took the relaxation's first steps, and DFT finished it. No distortion of lower symmetry was looked for, except any that an order of spins or orbitals brings, so the crystal may be unstable against one.", "The hull is built from a list of measured and predicted phases of these elements, in the same method. Most of those were relaxed by a learned potential and then loosely by DFT, which in a few left the potential's cell as it was.", "The states at the Fermi level are averaged over about 0.1 eV.", "A label such as Al1 counts that element's sites, in the structure's order.", "The formation energy is relative to double hcp La, hcp Zn and fcc Al."], "values": {"formation_energy_eV_per_atom": -0.429, "energy_above_hull_meV_per_atom": 43, "cohesive_energy_eV_per_atom": 3.66, "band_gap_eV": 0.0, "states_at_fermi_level_per_eV_per_atom": 0.22, "unenhanced_sommerfeld_coefficient_mJ_per_K2_per_mol_of_atoms": 0.53, "density_g_per_cm3": 4.59, "volume_Å3_per_atom": 20.66, "magnetic_order": "none", "dimensions_of_bonding": 3, "is_polar": false, "nearest_neighbours_Å": {"Al–Al": 2.56, "Zn–Al": 2.61, "La–Al": 3.33}, "neighbours": {"La": "12 Al (8 at 3.33 and 4 at 3.49 Å) and 4 Zn at 3.49 Å", "Zn": "8 Al (4 at 2.61 and 4 at 3.08 Å) and 4 La at 3.49 Å [distorted cuboctahedron]", "Al1": "4 Al at 2.61 Å, 4 Zn at 3.08 Å and 4 La at 3.49 Å [distorted cuboctahedron]", "Al2": "3 Al (1 at 2.56 and 2 at 2.61 Å), 2 Zn at 2.61 Å and 4 La at 3.33 Å"}, "lowest_mixture_of_other_formulas": [{"formula": "La2Zn3Al5", "space_group": "Ibam", "share_of_atoms": 0.5, "formation_energy_eV_per_atom": -0.487, "structure_is_from": "Alexandria"}, {"formula": "La2ZnAl7", "space_group": "P4mm", "share_of_atoms": 0.5, "formation_energy_eV_per_atom": -0.425, "structure_is_by_analogy": true}], "energy_above_that_mixture_meV_per_atom": 28}, "structure": {"cell": {"a": 4.349, "c": 10.922}, "sites": [["La", "2a", 0, 0, 0], ["Zn", "2c", 0, 0.5, 0.25], ["Al", "2d", 0, 0.5, 0.75], ["Al", "4e", 0, 0, 0.3828]], "relaxed_in": "r²SCAN", "before_relaxation": {"source": "a calculated one from the Alexandria database", "space_group": "I-4m2", "cell": {"a": 4.369, "c": 10.942}, "sites": [["La", "2a", 0, 0, 0], ["Zn", "2c", 0, 0.5, 0.25], ["Al", "2d", 0, 0.5, 0.75], ["Al", "4e", 0, 0, 0.3831]]}}, "notes_on_the_results": {"notes": ["The crystal lies 43 meV per atom above another structure of this formula, one from Alexandria in space group I4mm. That structure has a formation energy of −0.472 eV per atom and 20.4 Å³ per atom, and is listed with 5 atoms in its primitive cell. On its own mesh of k-points, that structure's gap is zero in r²SCAN.", "No lower state came from starting with parallel or opposed spins.", "Its electrons could fill whole bands, but these overlap the next by at least 0.74 eV."]}, "run_times": {"relaxation_and_ground_state": ["The learned potential PET-MAD, first guess at the structure, which DFT may not use (5 atoms): 18 s on 4 vCPUs (AMD EPYC).", "r²SCAN single point, 8 runs: from 6 s (5 atoms, 288 k-points, light settings) to 22 s (10 atoms, 144 k-points, spin-polarised, light settings) on 4 vCPUs (Intel Xeon), summing to 88 s.", "r²SCAN single point (10 atoms, 144 k-points, spin-polarised, light settings): 8 s on 16 vCPUs (Intel Xeon).", "r²SCAN relaxation (5 atoms, 400 k-points, 5 steps): 18 s on 4 vCPUs (Intel Xeon).", "r²SCAN single point with band energies (5 atoms, 512 k-points, bands at 184 k-points): 19 s on 4 vCPUs (Intel Xeon).", "Together these used 12 vCPU-minutes."]}}